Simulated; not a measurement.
{"formula": "TiIrPt2", "space_group": "P4/mmm", "property": "electric field gradients and quadrupole couplings", "method": {"name": "r²SCAN", "program": "dft", "known_error": "These runs use's own PAW data, which differ from the ground state's."}, "notes": ["The gradients are for atoms at rest. Vzz is the tensor's principal value of largest size. A coupling is the size of eQVzz/h, for the isotope's tabulated quadrupole moment Q (Stone, IAEA, INDC(NDS)-0833, 2021).", "Spin–orbit coupling is left out, which can move the gradients at and beside Ir and Pt. In our tests it moved some heavy elements' by next to nothing, and Bi's in Bi₂Se₃ by over half.", "We haven't compared a gradient at Pt with measurement, so the known error doesn't cover it."], "caution": "Some of these results are doubtful; see the notes after them.", "structure": {"cell": {"a": 3.86, "c": 3.954}, "sites": [["Ti", "1a", 0, 0, 0], ["Ir", "1c", 0.5, 0.5, 0], ["Pt", "2e", 0, 0.5, 0.5]], "relaxed_in": "r²SCAN", "starting_structure": "a calculated one from the Alexandria database"}, "values": {"sites": {"Ti": {"Vzz_1e21_V_per_m2": 0.95, "asymmetry": 0.0, "isotope": "49Ti", "quadrupole_coupling_size_MHz": 5.66, "highest_NQR_line_MHz": 1.21}, "Ir": {"Vzz_1e21_V_per_m2": -5.99, "asymmetry": 0.0, "Vzz_axis": "along c", "isotope": "191Ir", "quadrupole_coupling_size_MHz": 118, "highest_NQR_line_MHz": 59.1}, "Pt": {"Vzz_1e21_V_per_m2": 5.22, "asymmetry": 0.41}}}, "ground_state": {"method": "r²SCAN", "program": "dft", "energy_above_hull_meV_per_atom": 18, "magnetic_order": "none"}, "notes_on_the_results": {"notes": ["By Löwdin's projections in the DFT code, Ir's d orbitals hold 8.02 electrons, and dxy + dx²−y² − (dxz + dyz)/2 − dz² is +0.06, with z along the axis of Vzz. These counts move charge from anions to cations, so they compare only between sites with like neighbours, and to about 0.03 electron. A positive imbalance makes Vzz more positive, but uneven p orbitals, which aren't counted, often outweigh it.", "The gradient at Pt is what is left of large parts that cancel.", "The gradient at Ir is less sure than the known error says.", "At Ti and Pt, a coarser mesh of k-points may change the gradient by up to a quarter, or by 0.04 × 10²¹ V/m² where it is small."]}, "run_times": {"this_property": ["r²SCAN single point with electric field gradients (4 atoms, 16,758 k-points): 94 s on 4 vCPUs (Intel Xeon).", "r²SCAN single point with electric field gradients on a coarser k-mesh as a check (4 atoms, 6,300 k-points): 40 s on 4 vCPUs (Intel Xeon).", "r²SCAN single point (4 atoms, 3,456 k-points): 22 s on 4 vCPUs (AMD EPYC).", "Together these used 10 vCPU-minutes."]}}